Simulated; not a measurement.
{"formula": "Ca2Pt4ZnGa3", "space_group": "P-4m2", "property": "relaxed structure and formation energy", "method": {"name": "r²SCAN", "program": "our DFT code", "known_error": "On alloys and other crystals with few anions or none in our tests, it missed measured formation enthalpies by 0.05 eV per atom and volumes by 1.5% on average. Its competing phases and elements may have used any of our builds. Put on one zero, their energies agreed within 0.13 meV per atom in nine of ten, but about one magnetic run in fifty ended in another state."}, "notes": ["A learned potential took the relaxation's first steps, and DFT finished it. No distortion of lower symmetry was looked for, except any that an order of spins or orbitals brings, so the crystal may be unstable against one.", "The values with spin–orbit coupling rest on a further run, with no atom moved. All the others leave it out. In our tests on six compounds, our DFT code and VASP differed by 0.01 eV per atom on average in the coupling's effect on the formation energy.", "The hull is built from a list of measured and predicted phases of these elements, in the same method. Most of those were relaxed by a learned potential and then loosely by DFT, which in a few left the potential's cell as it was.", "In our tests the cohesive energies of 22 transition metals missed by 0.4 eV per atom on average, and a compound carries its elements' errors in proportion.", "The states at the Fermi level are averaged over about 0.1 eV.", "A label such as Pt1 counts that element's sites, in the structure's order.", "The formation energy is relative to fcc Ca, fcc Pt, hcp Zn and α-Ga.", "Our list of phases has no other structure of this formula, so none was compared."], "values": {"formation_energy_eV_per_atom": -0.927, "energy_above_hull_meV_per_atom": 0, "cohesive_energy_eV_per_atom": 4.61, "band_gap_eV": 0.0, "states_at_fermi_level_per_eV_per_atom": 0.35, "unenhanced_sommerfeld_coefficient_mJ_per_K2_per_mol_of_atoms": 0.83, "density_g_per_cm3": 10.21, "volume_Å3_per_atom": 18.46, "magnetic_order": "none", "formation_energy_with_spin_orbit_eV_per_atom": -0.902, "band_gap_with_spin_orbit_eV": 0.0, "states_at_fermi_level_with_spin_orbit_per_eV_per_atom": 0.36, "dimensions_of_bonding": 3, "is_polar": false, "nearest_neighbours_Å": {"Pt–Ga": 2.48, "Pt–Zn": 2.56, "Ca–Pt": 3.14}, "neighbours": {"Ca": "8 Pt (4 at 3.14 and 4 at 3.44 Å), 6 Ga (4 at 3.19 and 2 at 3.39 Å) and 2 Zn at 3.39 Å", "Pt1 and Pt2": "4 Ga at 2.52 Å, 4 Pt at 2.91 Å and 4 Ca at 3.44 Å [distorted cuboctahedron]", "Pt3": "3 Ga (1 at 2.48 and 2 at 2.56 Å), 2 Zn at 2.56 Å and 4 Ca at 3.14 Å", "Zn": "4 Pt at 2.56 Å, 4 Ga at 2.91 Å and 4 Ca at 3.39 Å [distorted cuboctahedron]", "Ga1": "4 Pt at 2.56 Å, 4 Zn at 2.91 Å and 4 Ca at 3.39 Å [distorted cuboctahedron]", "Ga2": "5 Pt (1 at 2.48 and 4 at 2.52 Å) and 4 Ca at 3.19 Å"}, "lowest_mixture_of_other_formulas": [{"formula": "CaPt2Ga2", "space_group": "P4/nmm", "share_of_atoms": 0.75, "formation_energy_eV_per_atom": -0.955, "structure_is_from": "OQMD"}, {"formula": "CaPt2Zn3", "space_group": "P6/mmm", "share_of_atoms": 0.15, "formation_energy_eV_per_atom": -0.729, "structure_is_by_analogy": true}, {"formula": "CaPt2Zn", "space_group": "R-3m", "share_of_atoms": 0.1, "formation_energy_eV_per_atom": -0.917, "structure_is_by_analogy": true}], "energy_above_that_mixture_meV_per_atom": -10}, "structure": {"cell": {"a": 4.113, "c": 10.909}, "sites": [["Ca", "2g", 0, 0.5, 0.253], ["Pt", "1a", 0, 0, 0], ["Pt", "1b", 0.5, 0.5, 0], ["Pt", "2g", 0, 0.5, 0.6393], ["Zn", "1c", 0.5, 0.5, 0.5], ["Ga", "1d", 0, 0, 0.5], ["Ga", "2g", 0, 0.5, 0.8664]], "relaxed_in": "r²SCAN", "before_relaxation": {"source": "a calculated one from the Alexandria database", "space_group": "P-4m2", "cell": {"a": 4.179, "c": 10.888}, "sites": [["Ca", "2g", 0, 0.5, 0.2528], ["Pt", "1a", 0, 0, 0], ["Pt", "1b", 0.5, 0.5, 0], ["Pt", "2g", 0, 0.5, 0.6392], ["Zn", "1c", 0.5, 0.5, 0.5], ["Ga", "1d", 0, 0, 0.5], ["Ga", "2g", 0, 0.5, 0.8662]]}}, "notes_on_the_results": {"notes": ["The relaxed crystal is itself among the listed phases, one from Alexandria.", "No lower state came from starting with parallel spins."]}, "run_times": {"relaxation_and_ground_state": ["The learned potential PET-MAD, first guess at the structure, which DFT may not use (10 atoms): 12 s on 4 vCPUs (AMD EPYC).", "Our DFT code, r²SCAN single point, 5 runs (10 atoms): from 13 s (196 k-points, light settings) to 29 s (486 k-points) on 4 vCPUs (AMD EPYC), summing to 1.7 min.", "Our DFT code, r²SCAN relaxation (10 atoms, 196 k-points, 5 steps): 30 s on 4 vCPUs (AMD EPYC).", "Our DFT code, r²SCAN single point with band energies (10 atoms, 256 k-points, bands at 126 k-points): 18 s on 16 vCPUs (AMD EPYC).", "Our DFT code, r²SCAN single point with density of states (10 atoms, 147 k-points, 1,176-point k-mesh for the density of states): 40 s on 4 vCPUs (AMD EPYC).", "Our DFT code, r²SCAN+SOC single point with density of states (10 atoms, 147 k-points, 1,176-point k-mesh for the density of states): 48 s on 16 vCPUs (AMD EPYC).", "Together these used 30 vCPU-minutes."]}}